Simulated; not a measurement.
{"formula": "Ba2NiTaO6", "space_group": "Fm-3m", "property": "orbital make-up of the electronic states", "method": {"name": "r²SCAN+U (U = 2.4 eV on Ni), with Löwdin's projections of the states", "program": "our DFT code", "known_error": "In our tests on eleven compounds of Cr to Ni, VASP's U, which acts on other orbitals than our DFT code's, gave the d states 1 to 9 points more of the valence edge, in one made the lowest empty state another band's, and moved the d states' centre up by up to 0.4 eV and the anion's p down by up to 0.6 in the five where those were compared, while another choice of orbitals often changes a share by 10 to 60% of itself."}, "notes": ["Our DFT code projects the states on free atoms' orbitals, made orthogonal by Löwdin's method, and our own script averages over energy, so counts and shares are approximate.", "A shell's centre is the mean energy of the middle 80% of its filled states, over all its element's atoms, and its marks are the means around their 10% and 90% points. Its count includes its share of the bonds, so a formally empty shell has one too.", "What a shell has below the lowest energy that is counted, as in the 2s bands of N, O and F, is left out, so its count can be short.", "Energies are from the Fermi level, and states are counted down to −12 eV, or −17 for Ba 5p. A shell may have gaps between its marks, so its centre is a mean and needn't be a level. Weight in a distant band can pull a mark far out, and the centre too.", "The U lowers the filled states of the shell that it acts on and raises the empty ones, so these figures depend on its size.", "Densities of states are of both spins, and are converged to about 5%, except beside narrow peaks and in dips. Those at the Fermi level are averaged over about 0.1 eV, so beside a steep edge they take in its tail.", "The rest of the states lies in shells that aren't named, such as most elements' outer s, or in no orbital, as between the atoms. Most metals' empty p shells aren't projected on, so their neighbours' counts and shares take in part of that weight.", "The empty d shell of Ba is projected on for the shares, and not for the counts.", "The d shell of Ba is wide enough to take in part of the neighbours' states, so its weight at the Fermi level can be too high.", "These states are calculated without spin–orbit coupling, which would split Ba 5p and Ta 5d.", "The remaining notes are on the crystal's structure and ground state.", "r²SCAN+U can choose the wrong magnetic order, or give one to a crystal that really has none."], "caution": "The crystal's structure or ground state is in some doubt; see the notes after the results.", "structure": {"cell": {"a": 8.064}, "sites": [["Ba", "8c", 0.25, 0.25, 0.25], ["Ni", "4a", 0, 0, 0], ["Ta", "4b", 0.5, 0.5, 0.5], ["O", "24e", 0.2533, 0, 0]], "relaxed_in": "r²SCAN+U (U = 2.4 eV on Ni)", "starting_structure": "a calculated one from the Open Quantum Materials Database"}, "values": {"filled_shells": {"Ba 5p": {"electrons_per_atom": 5.9, "centre_eV": -10.11, "lower_mark_eV": -10.5, "upper_mark_eV": -8.3}, "Ni 3d": {"electrons_per_atom": 8.1, "centre_eV": -3.18, "lower_mark_eV": -5.1, "upper_mark_eV": -0.9}, "Ta 5d": {"electrons_per_atom": 2.5, "centre_eV": -3.43, "lower_mark_eV": -5.9, "upper_mark_eV": -2.1}, "O 2p": {"electrons_per_atom": 5.1, "centre_eV": -2.06, "lower_mark_eV": -4.6, "upper_mark_eV": -0.5}}, "states_at_the_fermi_level_per_eV_per_atom": 0.17, "mean_states_per_eV_per_atom_in_ranges_from_the_fermi_level": {"−1.5 to 0 eV": 1.14, "−0.3 to 0 eV": 0.37, "0 to 0.3 eV": 0.17, "0 to 1.5 eV": 0.067}, "shares_at_the_fermi_level_percent": {"O 2p": 77, "Ni 3d": 17, "Ta 5d": 2, "the rest": 4}, "states_at_the_fermi_level_per_eV_per_atom_of_its_element": {"Ba 5d": 0.003, "Ni 3d": 0.29, "Ta 5d": 0.029, "O 2p": 0.22}}, "ground_state": {"method": "r²SCAN+U", "program": "our DFT code", "energy_above_hull_meV_per_atom": 68, "magnetic_order": "ferromagnetic"}, "notes_on_the_results": {"notes": ["Within 1.5 eV of the Fermi level the density of states, per eV and atom and averaged over about 0.1 eV, is highest (1.86) at −1.10 eV. It stays above half of that from −1.48 to −0.88 eV. Within 1.5 eV of the Fermi level it is lowest (0.000) at the upper end of that range.", "The remaining notes are on the crystal's structure and ground state.", "The crystal's relaxation began in space group I4/mmm with 10 atoms in the primitive cell, and ended within 0.03 Å of the higher symmetry of space group Fm-3m.", "The electrons with a U may settle in several states, and this is the lowest that a search found in this cell.", "The crystal comes out as a metal with its U, which suits insulators: a U favours moments, and an order of charges or orbitals that would open a gap can be missed."]}, "run_times": {"this_property": ["Our DFT code, r²SCAN+U single point with density of states, 2 runs (10 atoms, 9×9×9 k-mesh, 16×16×16 k-mesh for the density of states, spin-polarised): 65 to 81 s each on 16 vCPUs (AMD EPYC).", "Of these, the runs added for the analysis of the shells (methods run: r²SCAN+U) used 22 vCPU-minutes.", "Of these, the runs added for the analysis of the Fermi level (methods run: r²SCAN+U) used 17 vCPU-minutes.", "A calculation may also rest on runs that weren't added for it."]}}